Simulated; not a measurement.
{"formula": "Tl2CdF4", "space_group": "I4/mmm", "property": "effective masses", "method": {"name": "r²SCAN without spin–orbit coupling or phonons, as the bare bands' conductivity masses, averaged over each edge's carriers at 300 K", "program": "The DFT code and BoltzTraP2 26.3.1", "known_error": "Without spin–orbit coupling, masses in compounds of Tl, Pb, Bi, Po or At can be far off, and in our tests on two lead chalcogenides were about four times the measured ones or more."}, "notes": ["A carrier's mass is the harmonic mean over directions.", "The distance to the next band is the least at one k-point, among the states within 0.1 eV of the edge.", "Spin–orbit coupling on its heavy atoms can change the masses markedly.", "Coordinates of k are in the reciprocal axes of the conventional cell.", "The remaining notes are on the crystal's structure and ground state.", "Without spin–orbit coupling, the gap in r²SCAN of a halide of Tl or Pb is typically about 10% too narrow.", "With spin–orbit coupling a gap in r²SCAN is usually too narrow, so it needn't be nearer the real one than the gap without."], "structure": {"cell": {"a": 4.402, "c": 13.691}, "sites": [["Tl", "4e", 0, 0, 0.3518], ["Cd", "2a", 0, 0, 0], ["F", "4c", 0, 0.5, 0], ["F", "4e", 0, 0, 0.1624]], "relaxed_in": "r²SCAN", "starting_structure": "a calculated one from the Alexandria database"}, "values": {"electron_mass_mₑ": 0.57, "electron_masses_by_direction_mₑ": {"in the ab plane": 0.52, "along c": 0.71}, "electron_density_of_states_mass_mₑ": 1.5, "effective_density_of_conduction_states_at_300_K_per_cm3": 4.5e+19, "conduction_bottom_at": "near k = (0.55, 0, 0)", "distance_to_the_next_conduction_band_eV": 0.69, "hole_mass_mₑ": 2.0, "hole_masses_by_direction_mₑ": {"in the ab plane": 2.1, "along c": 1.8}, "hole_density_of_states_mass_mₑ": 5.6, "effective_density_of_valence_states_at_300_K_per_cm3": 3.3e+20, "valence_top_at": "zone-boundary point k = (0.5, 0, 0.5)", "distance_to_the_next_valence_band_eV": 0.12}, "ground_state": {"method": "r²SCAN", "program": "dft", "energy_above_hull_meV_per_atom": 27, "magnetic_order": "none"}, "run_times": {"this_property": ["r²SCAN single point with band energies, 4 runs (7 atoms, 75 k-points): from 6 s (bands at 41 k-points) to 17 s (bands at 229 k-points) on 4 vCPUs (Intel Xeon), summing to 43 s.", "r²SCAN single point with band energies, 2 runs (7 atoms, 75 k-points, bands at 320 k-points): 7 s each on 16 vCPUs (Intel Xeon).", "BoltzTraP2, band interpolation and Boltzmann transport (7 atoms, 4 bands, 541 irreducible k-points): 17 s on 4 vCPUs (AMD EPYC).", "Together these used 7.7 vCPU-minutes."]}}